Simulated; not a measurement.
{"film": "amorphous In–Ga–Zn oxide (In:Ga:Zn = 3:1:1)", "defect": "one N in place of an O", "series": "N atoms in place of O in amorphous In–Ga–Zn oxide (In:Ga:Zn = 3:1:1), from site to site", "method": "Plane-wave PAW DFT in our DFT code, at the one k-point (¼, ¼, ¼) and at the film's own fixed lattice. r²SCAN found the structures, with the middle of a smooth cutoff at 330 eV in the searches and then at 540 eV. HSE06, DD-PBE0 and HISS are single points at those structures, at 510 eV. DD-PBE0 has 1/ε∞ = 0.26 of exact exchange, by the film's calculated ε∞, and HISS is a double range-separated hybrid. An even number of electrons was relaxed without spin, and then tested for a lower magnetic state in r²SCAN, but not in the hybrids. \"HSE06, relaxed\" is no single point, but has each structure converged again in HSE06. At each charge DFT relaxed starting structures about the site. Where a first round of those gave a form of the wanted sort, with an even number of electrons, a learned potential proposed more. The lowest form of that sort was taken, which needn't be the lowest in the cell. Where hops were searched, it then settled, step by step, into any lower minimum that it reaches with its charge kept, either over less than 0.2 eV or, if that minimum is no hop away, by a way no higher than its lowest hop. The film wasn't annealed about it. At −1 it's the ion N³⁻ at the chosen O's site, or within 2.5 Å of it. At 0 that N has one hole, and at +1 it's bonded to a neighbouring O, wherever the two then lie. A lone N with two holes, or one that is bonded to several O, wasn't searched. A single hole counts as trapped if two atoms have at least 0.45 of its spin in r²SCAN, by Hirshfeld's moments. r²SCAN tends to spread a hole, and to distort the film too little about it. It may find none where a hybrid would, and the hybrids' single points may bind one too weakly. That, or a missed form, would make the correlation energy U too low. A formation energy has the Fermi level at the same method's conduction edge, counts N from ½N₂ and O from ½O₂ at rest, and has Kumagai and Oba's correction for a charge's images. A level (q/q′) is the Fermi level at which those charges' lowest forms tie. Unless they say otherwise, levels are counted from the same method's conduction edge in the perfect cell, with its atoms at rest, so a positive one is in the band. The valence edge is that cell's highest filled level, and a level under it means that the holes would rather be in the band. Two charges' forms may lie at different places, and what is calculated from both then includes the energy of that move. The edges are from a 2×2×2 mesh through Γ. Electrons that spread over more than a quarter of the atoms are the band's, and give no value. Atoms' charges and spins, lengths and harmonic wavenumbers are r²SCAN's, the last with all but the defect's own atoms held. A free energy adds the ideal gases, those atoms' modes and an O₂'s spin states, less the chosen O's three modes for each O of the film that those atoms include or replace, and no other change in the film's vibrations or edges. To see whether the glass itself had relaxed, each of r²SCAN's forms was undone and relaxed, which can miss a gain. A form one hop away wasn't, and may include one. It's the end of a hop that was recorded, and others may end lower. In, Ga and Zn count as bonded to O, F or N within 2.65, 2.35 and 2.5 Å, and to Cl within 0.35 more. Two anions are bonded within 2.1 Å, or 2.3 with Cl. A metal's count of O leaves out an added O₂. Its bond to O is broken or made if it passes that length by 0.15 Å on both sides. Coordinates are in Å from the middle of the defect's anions, or from the O that has most of a lone hole, as are a form's distances to the chosen site and to other forms. The film's change leaves out any atom that is added or taken out, with its bonds.", "film's_making": "The film is modelled by 8 cubic, periodic and stoichiometric cells of 168 atoms, with no surface and no hydrogen of their own. A learned potential cooled each from a melt, at 10 K/ps from 1,900 to 700 K, at no pressure. r²SCAN relaxed the cells to zero pressure, though a cube keeps a shear stress of about 1 GPa, and aged them: it put a vacancy (neutral, and +2) or a proton at each O, or a hydride beside each metal atom, relaxed, undid that and relaxed again, and kept any form that was over 0.04 eV lower with no O–O or metal–metal bond. A wider search can still find lower ones. A sputtered or ALD film isn't made so, and its structure may differ.", "known_errors": "At 30 sites of ten such defects in three compositions, r²SCAN's search was repeated with up to twice the starts and other random shakes. Of their 55 forms, 51 kept their energy within 0.05 eV. The other four differed by 0.3 to 0.5 eV (20 to 35% of r²SCAN's mean gap), two each way, so a search can miss a lower form. In cells four times as large, relaxed again in r²SCAN at the lower cutoff and with no new search, 55 formation energies moved by 0.13 eV, and 39 levels by 0.12 (root mean squares; both about 9% of that gap). Those of charged added O, of two holes and of two trapped electrons moved by up to 0.5. At the same structures, 16 r²SCAN levels differed in VASP by 0.04 eV, and 47 formation energies by 0.08 (root mean squares; 3 and 6% of that gap). From each method's conduction edge, 27 two-electron levels of added O, and of N, F or Cl in an O's place, lay on average 0.60 eV higher in r²SCAN than in the RPA with G₀W₀'s edge, and 0.42 higher in HSE06 (20 and 14% of G₀W₀'s gap). DD-PBE0's and HISS's differed from the RPA's by 2 and 4% of it (root mean squares).", "lab_check": "No energy or level of this defect in an amorphous film was compared with a measurement, so those and their trends with composition are unchecked. In crystals, the enthalpies of making Zn₃N₂, GaN and InN from their metals' oxides and N₂, with O₂ given off, were compared with measured ones, at 298 K and with r²SCAN's harmonic modes. HSE06's were 8% too low (0.39 eV for each N; a root mean square), which misses our bar of 0.2 eV, DD-PBE0's 8%, r²SCAN's 6% and HISS's 3%. HSE06's changes between metals were off by 22% of the measured changes, within our bar of 50%. In crystalline ZnO, the (0/−1) level's depth under the conduction edge was compared with a measured optical threshold. HSE06's was 45% too shallow (0.95 eV), which misses our bar of 0.3 eV, r²SCAN's 72%, DD-PBE0's 30% and HISS's 27%, though a threshold can overstate a level's depth. There HSE06 puts most of the neutral form's hole on N, as is observed. The level's change between oxides is unchecked. HSE06's gap of amorphous InGaZnO₄ is 21% under measured ones, and DD-PBE0's and HISS's are 8 to 9% over.", "cell": {"atoms": "In42 Ga14 Zn14 O98", "side_Å": 13.04, "film's_density_g/cm³": 6.27}, "site": "cell 6, site 71 (In2GaZn), an O that was chosen at random, apart from its cell's others", "that_O_in_the_perfect_film": {"its_metals_(and_how_many_O_each_has)": "Ga at 1.86 Å (4 O), Zn at 2.06 Å (5 O), In at 2.34 Å (6 O), In at 2.48 Å (5 O)", "Bader_charge_e": -1.3, "electron's_potential_energy_over_the_mean_at_O_eV": 0.23, "atoms_within_3.5_Å_of_it_xyz": "O 0.00 0.00 0.00; Ga -1.59 0.39 -0.89; Zn 0.68 -1.70 -0.95; In -1.37 -1.06 1.57; In 1.90 1.56 0.30; O -0.93 -2.56 0.13; O 1.04 1.37 2.14; O -1.27 -0.06 -2.63; O 1.69 -0.54 -2.36; O -2.97 -0.26 0.12; O 0.92 2.54 -1.29; O 0.46 -1.87 2.41; O -2.04 2.11 -1.39; In 0.47 1.16 -3.02; O -1.89 0.61 2.69; In 1.97 -0.43 2.78"}, "cell's_gap_eV": {"r²SCAN": 1.22, "HSE06": 2.29, "DD-PBE0": 3.08, "HISS": 3.23, "HSE06, relaxed": 2.36}, "calculated_static_permittivity_in_the_correction": 13.9, "charges": [{"charge": "+1", "starting_structures": "33", "it_is": "N bonded to an O", "bonds": ["O–N at 1.520 Å"], "its_anions": [{"atom": "O", "its_metals_(and_how_many_O_each_has)": "In at 2.10 Å (5 O), Zn at 2.13 Å (4 O), In at 2.25 Å (5 O)", "Bader_charge_e": -0.91}, {"atom": "N", "its_metals_(and_how_many_O_each_has)": "Ga at 1.92 Å (3 O), Zn at 2.11 Å (4 O), In at 2.26 Å (5 O)", "Bader_charge_e": -0.92}], "from_the_chosen_site_Å": 1.01, "film's_change": {"furthest_move": "O by 1.01 Å", "move_over_0.5_Å": "2 O", "bonds_broken": "1 In–O"}, "atoms_within_3.5_Å_xyz": "O 0.37 0.46 0.48; N -0.37 -0.45 -0.48; In 1.94 1.31 -0.62; Ga -1.87 0.07 -1.55; Zn -1.05 1.40 1.77; In 1.58 -0.99 1.71; In -1.82 -1.64 0.78; Zn 0.39 -2.01 -1.70; O -1.67 -0.23 2.34; O 0.11 -2.47 1.52; O 0.70 2.12 -2.13; O 3.02 -0.82 0.24; O -1.76 2.76 0.64; O -1.27 -2.99 -0.78; O -3.30 -0.56 -0.59; O -1.35 -0.62 -3.16", "its_own_atoms'_wavenumbers_cm⁻¹": [821, 555, 514, 409, 379, 312], "highest_filled_Kohn–Sham_level,_where_it's_over_the_valence_edge_and_lies_at_the_defect,_from_the_conduction_edge_eV": {"r²SCAN": -0.97, "HSE06": -1.9, "DD-PBE0": -2.68, "HISS": -2.77, "HSE06, relaxed": -1.88}, "formation_energy_eV": {"r²SCAN": 4.62, "HSE06": 4.68, "DD-PBE0": 5.04, "HISS": 5.28, "HSE06, relaxed": 4.71}, "of_which_the_images'_correction_in_r²SCAN_eV": 0.1, "to_add_for_a_free_energy_eV": {"against": "1 bar of N₂ and 0.2 bar of O₂", "100 °C": -0.04}}, {"charge": "0", "starting_structures": "8, of which 1 shared their charge with a band, or had no bond to hold it", "its_anions": [{"atom": "N", "its_metals_(and_how_many_O_each_has)": "Ga at 1.91 Å (3 O), Zn at 2.01 Å (4 O), In at 2.27 Å (4 O)", "Bader_charge_e": -1.18, "spin": 0.73}], "atoms_with_at_least_0.1_of_the_hole's_spin": [{"atom": "N", "its_metals_(and_how_many_O_each_has)": "Ga at 1.91 Å (3 O), Zn at 2.01 Å (4 O), In at 2.27 Å (4 O)", "Bader_charge_e": -1.18, "spin": 0.73, "is_the_defect's_own_atom": true}], "from_the_chosen_site_Å": 0.35, "film's_change": {"furthest_move": "O by 0.70 Å", "move_over_0.5_Å": "1 O"}, "atoms_within_3.5_Å_xyz": "N 0.00 0.00 0.00; Ga -1.77 0.36 -0.60; Zn 0.48 -1.80 -0.74; In 1.64 1.52 0.38; O 0.74 1.28 2.23; O 1.41 -0.64 -2.24; O -1.60 -0.08 -2.39; O 0.66 2.55 -1.19; In -1.83 -1.35 1.83; O -1.26 -2.63 0.28; In 0.22 1.09 -2.85; O -3.15 -0.23 0.45; O 0.13 -2.06 2.54; O -2.35 2.05 -1.14; In 1.61 -0.54 2.87", "formation_energy_eV": {"r²SCAN": 4.57, "HSE06": 4.65, "DD-PBE0": 4.66, "HISS": 4.76, "HSE06, relaxed": 4.64}}, {"charge": "−1", "starting_structures": "24", "it_is": "a nitride ion", "its_anions": [{"atom": "N", "its_metals_(and_how_many_O_each_has)": "Ga at 1.86 Å (3 O), Zn at 1.98 Å (4 O), In at 2.18 Å (4 O), In at 2.27 Å (5 O)", "Bader_charge_e": -1.55}], "from_the_chosen_site_Å": 0.05, "film's_change": {"furthest_move": "O by 0.38 Å", "bonds_broken": "1 Ga–O", "bonds_made": "1 Ga–O"}, "atoms_within_3.5_Å_xyz": "N 0.00 0.00 0.00; Ga -1.59 0.51 -0.82; Zn 0.64 -1.66 -0.87; In 1.66 1.39 0.22; In -1.32 -0.94 1.58; O -0.98 -2.59 0.24; O 1.07 1.44 2.20; O 1.65 -0.45 -2.45; O -3.03 -0.23 0.10; O 0.85 2.60 -1.33; O -1.52 0.25 -2.68; O 0.48 -1.81 2.47; In 0.46 1.22 -3.06; O -2.22 2.23 -1.23; O -1.99 0.73 2.67; In 1.98 -0.37 2.83", "its_own_atoms'_wavenumbers_cm⁻¹": [664, 544, 439], "highest_filled_Kohn–Sham_level,_where_it's_over_the_valence_edge_and_lies_at_the_defect,_from_the_conduction_edge_eV": {"r²SCAN": -0.61, "HSE06": -1.5, "DD-PBE0": -2.27, "HISS": -2.27, "HSE06, relaxed": -1.63}, "formation_energy_eV": {"r²SCAN": 4.34, "HSE06": 4.09, "DD-PBE0": 3.76, "HISS": 3.88, "HSE06, relaxed": 4.05}, "of_which_the_images'_correction_in_r²SCAN_eV": 0.1, "to_add_for_a_free_energy_eV": {"against": "1 bar of N₂ and 0.2 bar of O₂", "100 °C": -0.04}}], "between_the_charges'_forms_in_r²SCAN_Å": {"+1 and 0": 1.1, "+1 and −1": 1.1, "0 and −1": 0.3}, "levels_from_the_conduction_edge_eV": {"(+1/−1)": {"r²SCAN": -0.14, "HSE06": -0.3, "DD-PBE0": -0.64, "HISS": -0.7, "HSE06, relaxed": -0.33}, "(+1/0)": {"r²SCAN": -0.05, "HSE06": -0.04, "DD-PBE0": -0.39, "HISS": -0.52, "HSE06, relaxed": -0.07}, "(0/−1)": {"r²SCAN": -0.24, "HSE06": -0.56, "DD-PBE0": -0.89, "HISS": -0.88, "HSE06, relaxed": -0.59}}, "those_levels_over_the_valence_edge_eV": {"(+1/−1)": {"r²SCAN": 1.08, "HSE06": 1.99, "DD-PBE0": 2.44, "HISS": 2.53, "HSE06, relaxed": 2.03}, "(+1/0)": {"r²SCAN": 1.18, "HSE06": 2.25, "DD-PBE0": 2.69, "HISS": 2.71, "HSE06, relaxed": 2.29}, "(0/−1)": {"r²SCAN": 0.99, "HSE06": 1.73, "DD-PBE0": 2.19, "HISS": 2.35, "HSE06, relaxed": 1.77}}, "correlation_energy_U,_the_second_electron's_level_less_the_first's_eV": {"r²SCAN": -0.19, "HSE06": -0.52, "DD-PBE0": -0.5, "HISS": -0.36, "HSE06, relaxed": -0.52}, "stablest_of_these_charges_at_the_conduction_edge,_before_any_hop": {"r²SCAN": "−1", "HSE06": "−1", "DD-PBE0": "−1", "HISS": "−1", "HSE06, relaxed": "−1"}, "those_methods_agree_on_it": true, "formation_energy_of_this_site's_bare_vacancy,_before_any_settling_elsewhere,_by_charge_eV": {"+2": {"r²SCAN": 1.61, "HSE06": 1.62, "DD-PBE0": 2.31, "HISS": 2.46, "HSE06, relaxed": 1.71}}, "energy_of_filling_it_from_½N₂,_with_electrons_at_the_conduction_edge_eV": {"from charge +2 to −1": {"r²SCAN": 2.73, "HSE06": 2.47, "DD-PBE0": 1.45, "HISS": 1.42, "HSE06, relaxed": 2.34}}, "note_on_the_runs": "A run of rough relaxations has up to four, with the time of all and the steps of the longest.", "run_times": ["rough r²SCAN relaxations of a search, in our DFT code, 27 runs (168 atoms): 80 to 1,646 s each on 4 vCPUs (AMD EPYC, Intel Xeon).", "relaxations with a learned potential, and not DFT, 2 runs (168 atoms): 6 s each on one shared H100.", "r²SCAN relaxation and single point, in our DFT code, 6 runs (168 atoms): 227 to 734 s each on 8 vCPUs (AMD EPYC, Intel Xeon).", "single points in HSE06, DD-PBE0, HISS, with the search for lower states, in our DFT code, 3 runs (168 atoms): 43 to 101 s each on one H100.", "HSE06 relaxation and single point, in our DFT code, 3 runs (168 atoms): 24 to 60 s each on one H100.", "r²SCAN force constants by finite differences, in our DFT code, 3 runs (168 atoms): 192 to 1,307 s each on 8 vCPUs (AMD EPYC, Intel Xeon).", "the molecule N₂ in each method, with its modes, in our DFT code (2 atoms): 130 s on 8 vCPUs (AMD EPYC).", "the molecule O₂ in each method, in our DFT code (2 atoms): 46 s on one H200.", "rough r²SCAN relaxations of a search, in our DFT code (168 atoms): 49 s on 8 vCPUs (AMD EPYC).", "single points in HSE06, DD-PBE0, HISS, with the search for lower states, in our DFT code (168 atoms): 42 s on one H200.", "HSE06 relaxation and single point, in our DFT code (168 atoms): 29 s on one H200.", "single points in r²SCAN, HSE06, DD-PBE0, HISS, with the search for lower states, in our DFT code (168 atoms): 120 s on one H200.", "single points in HSE06, with the search for lower states, in our DFT code (168 atoms): 41 s on one H200."]}